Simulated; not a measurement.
{"compound": "Ga(hmds)(C7H13N)H2", "formula": "C13H33GaN2Si2", "g_per_mol": 343.3, "ligands_with_charges_guessed_from_their_bond_lengths": {"hmds": "C[Si](C)(C)[N-][Si](C)(C)C, bound by 1 N", "C7H13N": "C1CN2CCC1CC2, bound by 1 N", "H": "[H-], bound by 1 H"}, "crystal": "The start is a measured structure (at 173 K, Bing Luo et al., 2000, doi:10.1021/ic9910110; COD 4320869). As it's used here, it's in P2_1/c and is made of molecules, with 4 C13H33GaN2Si2 in a primitive cell.", "method": "Plane-wave PAW DFT in VASP 6.6.1, at 520 eV, without spin–orbit coupling. rev-vdW-DF2 relaxed the crystal, with its cell and in its starting symmetry unless a mode at Γ proved clearly unstable, and the free molecule. r²SCAN-D4, r²SCAN+rVV10 and, in all but the dearest crystals, PBE0-D4 are single points on those structures. The compound is taken to stay this crystal and to evaporate whole: melting, other crystal forms, the loss of a ligand and decomposition weren't calculated, so a value doesn't show that it can be sublimed. Each molecule is in a cube that keeps it over 9 Å from its images, with a dipole correction. The crystal's k-mesh is 2×2×1 for its energies, in a primitive cell of 11.2×11.9×14.6 Å, and repeats over at least 10.5 Å for its relaxation. PBE0's exact exchange is cut off at 7 Å in both phases. No larger or smaller molecule was tried in the vapour. Its vibrations weren't calculated, so it has no vapour pressure, and the crystal's stability is untested.", "known_errors": ["In a check against measurements, rev-vdW-DF2 met our marks for enthalpies and temperatures, but missed our mark for changes between like compounds. They're mostly halides, carbonyls, cyclopentadienyls and β-diketonates, with no amide or alkoxide. Some vibrations, single points and gases' shapes were redone after its first scores.", "On 69 measured crystals the enthalpy's mean error was 13% in rev-vdW-DF2, 13% in r²SCAN-D4, 19% in r²SCAN+rVV10 and 11% in PBE0-D4, with biases of +8%, +3%, +17% and +3%. Part of that is the measurements', as two of one compound differ by 13% on average, in the 39 that have several. In rev-vdW-DF2 the change between 92 like pairs was off by 14 kJ/mol (81% of its mean size), with the right sign in 40 of the 53 changes of 10 kJ/mol or more.", "On 29, the kelvins at which a measured pressure is reached were off by 8%, 12%, 8% and 12%, in that order of methods, and the pressures by a mean 1.0, 1.6, 1.0 and 1.7 powers of ten. For the 16 metal-organics, hypothetical packings included, log10 of the calculated pressure over the measured one averaged +1.2, +1.9, +0.1 and +2.4, and 9 M(acac)3's entropies of sublimation were 12 to 20% too high, which r²SCAN+rVV10's high enthalpies offset.", "Hypothetical packings were off by 24% in 25 enthalpies and 15% in 6 temperatures, in rev-vdW-DF2. The worst temperature, ZrBr4's, was off by -44%.", "A second DFT program, our DFT code, repeated 44 early crystals' static energies on the same structures. It differed by a mean 1.5% in r²SCAN+rVV10, but was always lower in rev-vdW-DF2: by 4 to 7% for compounds with carbon, and by up to 18% for halides.", "In small crystals, 680 eV (six tested) or finer grids (five) moved the static energies by 0.6% at most. Another 3 Å on the least vacuum and the mesh's least repeat (eleven) moved them by up to 0.3%, or 2% in SbI3. A larger cell for the vibrations moved six crystals' entropies by up to 1.6%, and their lowest optical modes by up to 7%, but in 39 whose first cell had forces of over 0.04 eV/Å it moved the entropy by up to 6%, and in 17 of those a low mode by 10 to 58%. ", "For a random 30 early molecules of over 35 atoms, a longer search of the gas's shapes, from another seed, gained at most 0.6 kJ/mol (0.3% of the static energy). "], "spin": {"net_unpaired_electrons": "0", "about": "No other spin of the crystal's own molecule was calculated."}, "sublimation": [{"change": "Ga(hmds)(C7H13N)H2, crystal → Ga(hmds)(C7H13N)H2, gas", "static_energy_kJ_per_mol": {"rev-vdW-DF2": 128.2, "r²SCAN-D4": 116.7, "r²SCAN+rVV10": 129.5, "PBE0-D4": 115.2, "range": "14.3 kJ/mol, 12% of their mean size"}, "enthalpy_at_298_K_kJ_per_mol_guessed_as_2RT_less": {"rev-vdW-DF2": 123.3, "r²SCAN-D4": 111.7, "r²SCAN+rVV10": 124.6, "PBE0-D4": 110.3, "range": "14.3 kJ/mol, 12% of their mean size"}}], "parts_of_the_first_static_energy_kJ_per_mol": {"parting_the_rigid_molecules_in_rev-vdW-DF2": 133.2, "their_relaxing_in_the_gas_in_rev-vdW-DF2": -5.0, "the_D4_term_of_r²SCAN-D4": 76.8, "the_D4_term_of_PBE0-D4": 122.7}, "in_rev-vdW-DF2": {"mean_bonds_Å": {"measured": {"Ga–N": 2.01}, "relaxed_crystal": {"Ga–N": 2.025}, "gas": {"Ga–N": 2.036}}, "crystal": {"density_g_per_cm3": 1.269, "short_contacts_between_molecules_Å": {"H···H": 2.22, "C···H": 2.85, "Si···H": 3.35, "Ga···C": 4.06}, "space_group": "P2_1/c", "hall_symbol": "-P 2ybc", "cell_Å_and_degrees": [11.177, 14.575, 12.866, 90.0, 121.005, 90.0], "fractional_sites": "Ga 0.3679 0.8917 0.6121; Si 0.2458 0.8391 0.7719; Si 0.2431 0.0420 0.7105; N 0.2929 0.9291 0.7104; N 0.5869 0.9142 0.7226; C 0.8176 0.8688 0.7500; C 0.7963 0.8967 0.9311; C 0.7824 0.0279 0.8008; C 0.8540 0.9356 0.8547; C 0.6570 0.8677 0.6645; C 0.6400 0.8743 0.8456; C 0.6224 0.0139 0.7356; C 0.0816 0.7814 0.6502; C 0.2151 0.8788 0.8963; C 0.3823 0.7465 0.8444; C 0.0532 0.0564 0.6639; C 0.3536 0.0958 0.8657; C 0.2642 0.1161 0.6009; H 0.8572 0.7995 0.7864; H 0.8681 0.8901 0.6995; H 0.8101 0.9472 0.0002; H 0.8541 0.8345 0.9798; H 0.8158 0.0801 0.8726; H 0.8118 0.0531 0.7360; H 0.9680 0.9445 0.9111; H 0.6153 0.7974 0.6412; H 0.6250 0.9046 0.5793; H 0.6216 0.7999 0.8331; H 0.5744 0.9017 0.8791; H 0.5782 0.0448 0.7867; H 0.5690 0.0440 0.6441; H 0.9946 0.8305 0.6052; H 0.0490 0.7251 0.6876; H 0.0992 0.7523 0.5799; H 0.1359 0.9330 0.8678; H 0.3127 0.9039 0.9754; H 0.1801 0.8195 0.9274; H 0.4786 0.7715 0.9247; H 0.4092 0.7165 0.7806; H 0.3396 0.6917 0.8752; H 0.0240 0.0197 0.7223; H 0.9820 0.0336 0.5698; H 0.0316 0.1300 0.6677; H 0.3774 0.0462 0.9385; H 0.3006 0.1552 0.8780; H 0.4541 0.1204 0.8791; H 0.2060 0.0885 0.5080; H 0.3737 0.1249 0.6257; H 0.2213 0.1846 0.5994; H 0.3662 0.7843 0.5983; H 0.3348 0.9552 0.5015"}, "gas": {"Ga(hmds)(C7H13N)H2": {"search": "The learned potential OrbMol-v2 relaxed 24 shaken starts, with any groups turned, and no other isomer tried. DFT relaxed the shape that it has in the crystal's start, and the potential's lowest. They ended within 0.3 kJ/mol.", "ligand_atoms_at_bonding_distance": "Ga has 2 H and 2 N", "dipole_D": 5.66, "structure_Å": "Ga -0.579 -0.696 1.111; Si 2.420 0.120 0.959; Si 0.349 2.332 0.825; N 0.758 0.637 0.793; N -1.303 -1.149 -0.871; C -2.577 -2.840 -2.205; C -0.680 -1.601 -3.252; C -2.807 -0.413 -2.734; C -2.209 -1.743 -3.216; C -2.160 -2.365 -0.790; C -0.170 -1.410 -1.803; C -2.116 -0.019 -1.405; C 2.880 -0.082 2.778; C 3.637 1.325 0.158; C 2.782 -1.529 0.110; C 1.250 3.268 2.199; C 0.747 3.161 -0.829; C -1.480 2.659 1.151; H -2.061 -3.778 -2.468; H -3.658 -3.044 -2.236; H -0.399 -0.740 -3.882; H -0.220 -2.495 -3.703; H -2.656 0.373 -3.490; H -3.895 -0.521 -2.591; H -2.595 -1.998 -4.215; H -1.591 -3.135 -0.247; H -3.032 -2.100 -0.172; H 0.348 -2.305 -1.429; H 0.525 -0.562 -1.710; H -1.429 0.830 -1.537; H -2.845 0.258 -0.629; H 2.753 0.862 3.332; H 3.926 -0.409 2.897; H 2.235 -0.838 3.256; H 3.603 2.347 0.563; H 3.474 1.388 -0.930; H 4.660 0.943 0.315; H 2.127 -2.343 0.452; H 3.822 -1.815 0.343; H 2.704 -1.453 -0.986; H 2.346 3.206 2.136; H 0.950 2.875 3.185; H 0.976 4.336 2.170; H 1.820 3.132 -1.065; H 0.433 4.219 -0.818; H 0.212 2.666 -1.657; H -1.807 2.261 2.123; H -2.152 2.250 0.382; H -1.625 3.753 1.167; H 0.017 -2.102 1.481; H -1.934 -0.211 1.730"}}}, "run_times": ["r²SCAN single point on a molecule, to choose its spin, in VASP (51 atoms): 70 s on 16 vCPUs (AMD EPYC).", "rev-vdW-DF2 relaxation of a crystal and its cell in VASP (204 atoms): 601 s on 32 vCPUs (AMD EPYC).", "single points on a crystal, up to r²SCAN+rVV10, in VASP (204 atoms): 681 s on 32 vCPUs (AMD EPYC).", "single points on a crystal, up to PBE0, in VASP (204 atoms): 3,700 s on 32 vCPUs (AMD EPYC).", "rev-vdW-DF2 single point on a molecule in its crystal's shape, in VASP (51 atoms): 123 s on 16 vCPUs (AMD EPYC).", "a search of a molecule's shapes, with the learned potential OrbMol-v2 (51 atoms): 134 s on 8 vCPUs (AMD EPYC).", "rev-vdW-DF2 relaxation of a molecule in VASP, 2 runs (51 atoms): 463 to 618 s each on 16 vCPUs (AMD EPYC, Intel Xeon).", "single points on a molecule, up to r²SCAN+rVV10, in VASP (51 atoms): 544 s on 16 vCPUs (AMD EPYC).", "single points on a molecule, up to PBE0, in VASP (51 atoms): 1,005 s on 16 vCPUs (Intel Xeon)."]}